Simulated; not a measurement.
{"film": "amorphous In–Ga oxide (In:Ga = 1:5)", "defect": "a doubly ionised oxygen vacancy", "series": "Oxygen vacancies in whole cells of amorphous In–Ga–Zn oxides, from film to film", "method": "Plane-wave PAW DFT in our DFT code, at the one k-point (¼, ¼, ¼) and at the film's own fixed lattice. r²SCAN found the structures, with the middle of a smooth cutoff at 330 eV in the searches and then at 540 eV. HSE06, DD-PBE0 and HISS are single points at those structures, at 510 eV. DD-PBE0 has 1/ε∞ = 0.298 of exact exchange, by the film's calculated ε∞, and HISS is a double range-separated hybrid. An even number of electrons was relaxed without spin, and then tested for a lower magnetic state in r²SCAN, but not in the hybrids. \"HSE06, relaxed\" has each structure converged again in HSE06. The search alone was at the k-point (½, ½, ½). A site is named by the metals about its O in the perfect film. A vacancy's site is the O's place that is left over when all O are matched to those by the least movement. The vacancy was relaxed at every O, and again with each near O halfway into it. Further starts came from a learned potential, which relaxed nine hard shakes at every O, and annealed the 16 lowest sites for 16 ps at up to 900 K. The neutral vacancy was relaxed at every O and about the lowest ionised forms, with metals drawn together, but had no anneal of its own, which may raise the level. A neutral form counts only if it keeps its electrons, though one that gives them to the conduction band may lie lower. A minimum or a hop wasn't kept if its atoms that move over 0.5 Å (16 or more, for a neutral form) form a chain across the cell, and so join their own images. A glass can relax for good when it's disturbed. So at low or limiting minima the defect was undone and the film relaxed, and any gain of over 0.05 eV was added back there, and at each minimum that is nearer to that film than to the first. That test can miss a gain, so a low site may still owe some of its depth to one. It can also find a gain that a form hadn't taken, which puts that form too high. A vacancy's O was put back in its own place and in other holes, 24 of them for the lowest sites. A minimum's chain across the cell was counted from the first film. But once the search had ended, up to two refused minima of charge +2 were tested further, if they lay over 0.05 eV under the lowest and had no chain as counted from a film that had relaxed for good. Each was kept if it stayed that low after more tests for a gain, and also after allowing for its change against plain vacancies in a cell four times as large. A gain that those tests found was also added back at any kept minimum that is nearer to its film than to every earlier one. The table's energies are r²SCAN single points at 540 eV on the search's structures. An O's lowest minimum may also be one that the search for hops came upon, and the low sites were searched hardest. The cell's lowest were relaxed again at 540 eV. A linear fit of ours, of the hybrids' energies to interatomic distances, then picked any further minima of charge +2 that a hybrid might put under the lowest, and up to three of those were converged too. One was passed over if it lay in another relaxed film, or if its own or a neighbour's undoing showed a gain in r²SCAN, or by that fit one of over half its depth in a hybrid. No value is the fit's. A formation energy has the Fermi level at the same method's conduction edge, with the atoms at rest, counts O from ½O₂ and H from ½H₂, and has Kumagai and Oba's correction for a charge's images, as the mean over the cell's converged structures at that charge. The level is the Fermi level at which the lowest forms that were found at the two charges tie, wherever they lie in the cell. It's counted from that edge, so one in the gap is negative. Lengths, charges and harmonic wavenumbers are r²SCAN's. In, Ga and Zn count as bonded to O within 2.65, 2.35 and 2.5 Å, and to H within 2.45, 2.2 and 2.25. A bond to O is broken or made if it passes that by 0.15 Å on both sides.", "film's_making": "The film is modelled by 8 cubic, periodic and stoichiometric cells of 180 atoms, with no surface and no hydrogen of their own. A learned potential cooled each from a melt, at 10 K/ps from 1,900 to 700 K, at no pressure. r²SCAN relaxed the cells to zero pressure, though a cube keeps a shear stress of about 1 GPa, and aged them: it put a vacancy (neutral, and +2) or a proton at each O, or a hydride beside each metal atom, relaxed, undid that and relaxed again, and kept any form that was over 0.04 eV lower with no O–O or metal–metal bond. A wider search can still find lower ones. A sputtered or ALD film isn't made so, and its structure may differ.", "known_errors": "In six cells of different compositions, r²SCAN's search for the ionised vacancy went on with more starts at every O, about 65% more hops and a longer anneal at 1,000 K, which lowered the lowest site in two, by 0.05 and 0.15 eV (2 and 10% of the long-range barrier). None of those cells was of lowered density. A minimum that is nearer to several relaxed films than to the first takes the greatest of their gains, which may be too much. At the search's own sites every method takes r²SCAN's gain, which the lowest has in about a third of the cells. Some of a site's depth in a hybrid may be a gain of the film's that r²SCAN lacks. The remaining tests were of defects at single sites in such films. Forms in five compositions were relaxed again in cells eight times as large, in r²SCAN at the lower cutoff and with no new search. Some bare vacancies then gave their electrons to the band, and fell by 0.4 to 1.5 eV (30% of r²SCAN's gap or more), so the small cell can hold forms that a film wouldn't. They were all three neutral ones whose filled level lay within 0.3 eV of the conduction edge, three of 13 from there to 0.7, and seven of nine at +1 within 0.6, but none of 13 deeper forms. With electrons kept at the defect, 39 levels moved by 0.05 eV (root mean square; 4% of that gap), and 81 formation energies by 0.06, but 20 others, in which more than five atoms move over 0.5 Å, by 0.18 (15%). At the same structures, 16 r²SCAN levels differed in VASP by 0.04 eV, and 40 formation energies by 0.07 (root mean squares; 3 and 5% of the gap). From each method's conduction edge, 29 levels lay on average 0.57 eV higher in r²SCAN than in the RPA with G₀W₀'s edge, and 0.40 higher in HSE06 (19 and 14% of G₀W₀'s gap). DD-PBE0's and HISS's differed from the RPA's by 2 and 5% of it (root mean squares), though their gaps are 17% wider.", "lab_check": "We found no measured thermodynamic level or formation energy of this defect in an amorphous film, so those and their trends with composition are unchecked. In crystalline ZnO, each method makes the vacancy deep, with no stable +1 charge, as is observed. Its filled level's depth there was 32% (1.0 eV) less than its absorption peak's energy in HSE06, which misses our bar of 0.8 eV, and 9 to 11% less in DD-PBE0 and HISS. With no bar set, 53 neutral vacancies' filled levels in amorphous InGaZnO₄ were compared with the mean optical depths of states in two sorts of transistor, which were put down to vacancies only by comparison with DFT. On average HSE06's were 17 and 31% too shallow, DD-PBE0's 36 and 13% too deep, and HISS's within 15%. HSE06's gap of amorphous InGaZnO₄ is 21% under measured ones, and DD-PBE0's and HISS's are 8 to 9% over.", "cell": {"name": "cell 3", "atoms": "In12 Ga60 O108", "side_Å": 13.06, "film's_density_g/cm³": 5.5, "defects_per_cm³": "4e+20"}, "table_in_r²SCAN": {"columns": "the O that was taken out and its metals; after a plain relaxation, the O whose place is vacant, the furthest move of an atom in Å and the energy; and the energy of the lowest minimum that was found with the first O's place vacant. Energies are in eV, over the table's lowest.", "rows": ["72 In2Ga 72 0.8 2.37 2.10", "73 Ga3 73 1.2 1.38 1.38", "74 InGa2 74 0.6 3.18 2.75", "75 Ga2 75 1.4 1.05 0.97", "76 Ga3 76 1.1 1.76 0.48", "77 Ga3 77 1.1 2.55 2.29", "78 InGa2 78 1.2 1.66 1.66", "79 Ga3 79 1.1 2.18 2.18", "80 InGa2 80 0.9 1.10 0.67", "81 Ga3 157 1.9 1.00 2.11", "82 InGa2 82 0.8 1.69 1.69", "83 InGa2 83 1.4 0.47 0.35", "84 InGa2 84 1.6 1.34 1.25", "85 InGa2 85 0.6 2.92 2.92", "86 Ga3 86 1.4 0.91 0.91", "87 InGa2 87 1.4 2.51 2.51", "88 Ga3 88 1.5 1.30 1.30", "89 Ga2 89 1.3 0.97 0.00", "90 Ga3 90 1.1 1.29 1.24", "91 InGa2 91 1.1 0.79 0.37", "92 In2Ga 92 0.7 2.78 2.78", "93 InGa2 93 1.2 1.31 1.31", "94 InGa2 94 1.9 1.14 1.10", "95 Ga3 86 2.6 0.91 4.09", "96 Ga3 96 0.5 1.68 1.46", "97 Ga3 97 0.8 1.96 1.47", "98 Ga3 98 1.7 0.96 0.96", "99 InGa2 99 0.6 2.11 0.97", "100 InGa2 86 2.8 0.91 2.16", "101 In3 101 0.5 2.09 2.09", "102 Ga3 102 1.7 1.78 1.78", "103 In4 103 1.5 1.74 1.64", "104 Ga3 104 0.8 3.39 2.13", "105 Ga3 105 1.6 3.31 2.57", "106 Ga3 106 0.9 1.73 0.72", "107 InGa2 107 1.9 2.36 2.35", "108 In2Ga 108 1.0 2.39 2.11", "109 Ga3 109 1.1 1.81 0.34", "110 InGa2 110 0.7 2.89 2.42", "111 InGa2 111 1.8 1.64 1.46", "112 InGa2 112 1.1 1.80 1.64", "113 InGa2 113 1.1 3.30 3.30", "114 InGa2 114 0.8 2.28 1.82", "115 Ga3 146 1.7 2.38 2.77", "116 Ga3 116 1.1 2.84 2.84", "117 In3Ga 117 0.8 1.60 1.60", "118 Ga3 118 1.1 1.26 1.13", "119 Ga3 119 1.1 1.87 1.85", "120 Ga3 88 1.6 1.30 1.35", "121 Ga3 121 1.1 1.73 1.43", "122 Ga3 122 1.0 1.70 1.19", "123 Ga4 123 0.7 1.43 0.63", "124 Ga3 124 1.4 3.30 1.84", "125 Ga3 86 2.9 0.91 3.79", "126 Ga3 126 0.9 1.41 1.41", "127 InGa2 127 1.2 2.46 2.46", "128 Ga3 86 1.4 1.46 3.13", "129 Ga3 129 1.1 2.20 2.20", "130 InGa2 130 1.9 1.95 1.95", "131 InGa2 131 1.1 3.19 1.74", "132 In2Ga 132 1.0 1.39 1.33", "133 Ga3 133 0.8 2.37 2.33", "134 InGa2 134 0.8 2.30 2.07", "135 Ga3 135 0.9 1.73 1.73", "136 InGa3 136 0.9 1.52 1.32", "137 Ga3 137 1.0 2.96 1.96", "138 InGa2 138 0.7 2.60 2.05", "139 Ga3 139 0.8 2.72 2.45", "140 Ga3 164 1.5 0.81 1.15", "141 Ga3 141 0.7 1.61 1.07", "142 In2Ga 142 0.9 2.16 2.04", "143 InGa2 143 1.1 1.66 0.14", "144 Ga3 144 1.3 3.61 3.61", "145 In2Ga 145 0.7 1.89 1.60", "146 Ga3 146 1.4 1.34 1.34", "147 Ga3 147 1.4 1.80 1.51", "148 InGa2 148 1.2 1.76 1.76", "149 Ga3 149 1.5 1.62 1.62", "150 InGa2 150 1.1 1.65 1.65", "151 Ga3 151 0.8 3.06 1.60", "152 Ga3 152 1.3 2.23 2.23", "153 InGa2 153 0.7 3.20 3.13", "154 InGa2 108 1.5 2.60 3.80", "155 Ga3 88 2.5 1.30 none", "156 InGa2 83 2.0 1.10 2.02", "157 Ga3 157 0.6 1.11 0.75", "158 InGa2 158 0.8 2.24 2.00", "159 InGa2 75 1.6 0.97 1.84", "160 Ga3 160 1.0 1.80 1.34", "161 Ga3 161 1.7 1.50 1.50", "162 InGa2 136 2.0 1.48 1.18", "163 Ga3 163 0.6 2.60 2.46", "164 InGa2 164 1.1 0.75 0.75", "165 Ga3 165 1.2 1.81 1.81", "166 In2Ga2 166 0.6 1.62 0.81", "167 Ga3 167 1.1 2.26 1.61", "168 InGa2 168 1.9 0.57 0.56", "169 Ga3 177 2.0 2.00 3.34", "170 Ga3 170 1.1 0.97 0.87", "171 In2Ga2 171 1.2 2.25 2.25", "172 InGa2 172 0.9 3.15 2.89", "173 Ga3 75 2.0 1.02 1.99", "174 InGa3 174 1.4 1.46 1.17", "175 In2Ga2 175 0.9 2.40 1.85", "176 Ga3 176 1.1 2.17 1.28", "177 Ga2 177 1.1 1.46 1.38", "178 Ga3 178 0.7 2.31 2.31", "179 InGa2 179 0.9 3.16 3.02"], "after_a_plain_relaxation": {"mean_eV": 1.89, "standard_deviation_eV": 0.73, "mean_by_metals_eV": {"Ga2": "1.16 at 3 sites", "Ga3": "1.87 at 53 sites", "InGa2": "1.95 at 37 sites", "In2Ga2": "2.09 at 3 sites", "In2Ga": "2.16 at 6 sites"}}}, "cell's_gap_eV": {"r²SCAN": 2.07, "HSE06": 3.22, "DD-PBE0": 4.42, "HISS": 4.27, "HSE06, relaxed": 3.26}, "lowest_at_charge_+2": [{"site": "O 89 (Ga2)", "its_metals_in_the_perfect_film_(and_how_many_O_each_has)": "Ga at 1.79 Å (4 O), Ga at 1.80 Å (4 O)", "film's_change": {"furthest_move": "Ga by 1.17 Å", "move_over_0.5_Å": "5 Ga and 3 O", "bonds_broken": "1 In–O and 4 Ga–O", "bonds_made": "1 In–O and 6 Ga–O"}, "atoms_within_3.5_Å_xyz": "O 1.28 -0.62 1.51; O 0.16 2.54 -0.91; Ga 2.68 -0.33 0.45; Ga -0.59 1.42 -2.26; O -2.18 0.62 -1.54; Ga -2.71 -0.69 -0.35; O 0.18 -0.23 -2.85; In 1.02 2.57 0.95; O 2.73 1.51 0.28; O -2.86 -0.46 1.48; O 2.84 -0.99 -1.31; Ga 1.55 -1.47 -2.52; O 0.49 -2.83 -1.64; O -0.64 2.43 2.22; O -2.30 -2.36 -0.97", "formation_energy_eV": {"r²SCAN": 2.46, "HSE06": 2.6, "DD-PBE0": 3.56, "HISS": 3.43, "HSE06, relaxed": 2.63}}, {"site": "O 89 (Ga2)", "its_metals_in_the_perfect_film_(and_how_many_O_each_has)": "Ga at 1.79 Å (4 O), Ga at 1.80 Å (4 O)", "film's_change": {"furthest_move": "Ga by 1.17 Å", "move_over_0.5_Å": "5 Ga and 4 O", "bonds_broken": "1 In–O and 5 Ga–O", "bonds_made": "2 In–O and 6 Ga–O"}, "atoms_within_3.5_Å_xyz": "O 1.30 -0.67 1.55; O 0.18 2.54 -0.89; Ga -0.55 1.41 -2.24; O -2.16 0.62 -1.52; Ga 2.68 -0.33 0.48; Ga -2.69 -0.69 -0.33; O 0.19 -0.24 -2.84; In 1.03 2.60 0.98; O 2.73 1.51 0.32; O -2.87 -0.46 1.50; O 2.85 -0.98 -1.28; O 0.53 -2.82 -1.64; Ga 1.58 -1.45 -2.51; O -0.63 2.38 2.25; O -2.26 -2.35 -0.95", "formation_energy_eV": {"r²SCAN": 2.57, "HSE06": 2.71, "DD-PBE0": 3.68, "HISS": 3.53, "HSE06, relaxed": 2.77}}, {"site": "O 143 (InGa2)", "its_metals_in_the_perfect_film_(and_how_many_O_each_has)": "Ga at 1.83 Å (4 O), Ga at 1.89 Å (5 O), In at 2.18 Å (6 O)", "film's_change": {"furthest_move": "Ga by 1.86 Å", "move_over_0.5_Å": "6 Ga, 1 In and 5 O", "bonds_broken": "1 In–O and 8 Ga–O", "bonds_made": "3 In–O and 10 Ga–O"}, "formation_energy_eV": {"r²SCAN": 2.61}, "notes": ["Here or in a minimum beside it the film itself has relaxed for good, for which 0.54 eV, from the search, was added to every method's energy."]}], "lowest_at_charge_0,_from_228_starts": [{"site": "O 158 (InGa2)", "trapped_electrons": {"of_the_highest_filled_level": "Ga with 3 O has 28% (and gains 0.77 e), In with 5 O has 16% (and gains 0.42 e)", "closest_of_those_metals": "Ga–In at 2.72 Å, against 3.54 in the perfect film"}, "film's_change": {"furthest_move": "Ga by 0.56 Å", "move_over_0.5_Å": "1 Ga", "bonds_made": "1 Ga–O"}, "formation_energy_eV": {"r²SCAN": 2.99, "HSE06": 2.76, "DD-PBE0": 2.83, "HISS": 3.11, "HSE06, relaxed": 2.76}}, {"site": "O 106 (Ga3)", "trapped_electrons": {"of_the_highest_filled_level": "Ga with 3 O has 19% (and gains 0.62 e), Ga with 3 O has 18% (and gains 0.59 e)", "closest_of_those_metals": "Ga–Ga at 2.42 Å, against 3.05 in the perfect film"}, "film's_change": {"furthest_move": "O by 0.40 Å", "bonds_made": "1 Ga–O"}, "atoms_within_3.5_Å_xyz": "Ga -0.42 0.11 -1.57; Ga -0.41 -1.58 0.16; O -0.70 0.90 1.94; Ga 0.92 1.64 1.45; O 0.40 1.82 -1.48; O 1.13 -1.72 1.27; O 2.42 1.06 0.48; O -1.40 -2.13 1.70; O -2.12 0.48 -2.26; O 0.08 -2.98 -1.07; O 0.62 -0.57 -3.05; In 2.99 -0.94 0.69; O 2.53 -1.66 -1.22; O 0.01 3.20 0.98", "formation_energy_eV": {"r²SCAN": 2.99, "HSE06": 2.78, "DD-PBE0": 2.85, "HISS": 3.08, "HSE06, relaxed": 2.78}}], "level_(+2/0)_from_the_conduction_edge_eV": {"r²SCAN": 0.26, "HSE06": 0.08, "DD-PBE0": -0.37, "HISS": -0.18, "HSE06, relaxed": 0.07}, "methods_agree_on_its_sign": false, "notes": ["The defect was undone at 52 minima of charge +2, and gains of up to 0.54 eV were added back at 158 of all 738."], "run_times": ["rough r²SCAN relaxations of a search, in our DFT code, 137 runs (179 to 180 atoms): 92 to 2,365 s each on 4 vCPUs (AMD EPYC, Intel Xeon).", "relaxations with a learned potential, and not DFT, 2 runs (179 atoms): 118 to 127 s each on one shared H100.", "anneals by molecular dynamics, and relaxations with a learned potential, and not DFT, 2 runs (179 atoms): 334 to 374 s each on one shared H100.", "r²SCAN single points at the search's sites, with the search for lower states, in our DFT code, 8 runs (179 atoms): 52 to 107 s each on one H100.", "r²SCAN relaxation and single point, in our DFT code, 10 runs (179 to 180 atoms): 192 to 672 s each on 8 vCPUs (AMD EPYC, Intel Xeon).", "single points in HSE06, DD-PBE0, HISS, with the search for lower states, in our DFT code, 15 runs (179 to 180 atoms): 40 to 76 s each on one H100.", "HSE06 relaxation and single point, in our DFT code, 10 runs (179 to 180 atoms): 22 to 38 s each on one H100.", "single points in r²SCAN, HSE06, DD-PBE0, HISS, with the search for lower states, in our DFT code (180 atoms): 137 s on one H100.", "single points in HSE06, with the search for lower states, in our DFT code (180 atoms): 44 s on one H100.", "the whole cell's rough r²SCAN force constants, by finite differences, in our DFT code, 12 runs (179 atoms): 127 to 190 s each on one H100.", "r²SCAN saddle search and single point, in our DFT code, 5 runs (179 atoms): 200 to 1,006 s each on 8 vCPUs (AMD EPYC, Intel Xeon).", "HSE06 saddle search and single point, in our DFT code, 4 runs (179 atoms): 29 to 34 s each on one H100.", "the molecule O₂ in each method, in our DFT code (2 atoms): 52 s on one H200."]}